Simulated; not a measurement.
{"formula": "Ba2GdCl7", "space_group": "P2_1/c", "property": "Bader charges", "method": {"name": "r²SCAN+rVV10, with Bader's analysis of the density", "program": "our DFT code", "known_error": "In our tests on over 100 crystals, our DFT code's and VASP's mean charges of an element differed by 0.01 e in the median, and by about 0.3 e at most, in perchlorates, where our DFT code's match a calculation with all the electrons."}, "notes": ["A Bader charge is not an oxidation state: in a salt it's usually smaller, and in an alloy it also counts how the atoms share the space.", "Our own script averages the atoms' charges, and gives any maximum of the density on a bond between two like atoms of a non-metal or metalloid to those atoms.", "The remaining notes are on the crystal's structure and ground state.", "The gap of a halide in r²SCAN+rVV10 is typically 25 to 35% too narrow, by our tests.", "r²SCAN+rVV10 can choose the wrong magnetic order, or give one to a crystal that really has none."], "caution": "The crystal's structure or ground state is in some doubt; see the notes after the results.", "structure": {"cell": {"a": 6.763, "b": 15.57, "c": 10.53, "beta": 90.66}, "sites": [["Ba", "4e", 0.2361, 0.0616, 0.3248], ["Ba", "4e", 0.2369, 0.7209, 0.4486], ["Gd", "4e", 0.2825, 0.1266, 0.7839], ["Cl", "4e", 0.0087, 0.242, 0.305], ["Cl", "4e", 0.0104, 0.1044, 0.5843], ["Cl", "4e", 0.2077, 0.5433, 0.2873], ["Cl", "4e", 0.2171, 0.143, 0.0361], ["Cl", "4e", 0.3582, 0.57, 0.6221], ["Cl", "4e", 0.4954, 0.6036, 0.9297], ["Cl", "4e", 0.4963, 0.727, 0.2014]], "relaxed_in": "r²SCAN+rVV10", "starting_structure": "a measured one from the Crystallography Open Database"}, "values": {"mean_charges_e": {"Ba": 1.64, "Gd": 2.12, "Cl": -0.77}, "mean_basin_volumes_Å3": {"Ba": 25.7, "Gd": 16.2, "Cl": 29.9}}, "ground_state": {"method": "r²SCAN+rVV10", "program": "our DFT code", "energy_above_hull_meV_per_atom": 0, "magnetic_order": "ferromagnetic", "kind_of_order_is_decided_in_this_method": false}, "notes_on_the_results": {"notes": ["The remaining notes are on the crystal's structure and ground state.", "Learned potentials relaxed some other structures of this formula and put them higher, and DFT didn't calculate them, so one may still be lower.", "The magnetic order is undecided, since the lowest states are too close to rank with confidence."]}, "run_times": {"this_property": ["Our DFT code, r²SCAN+rVV10 single point with Bader charges (40 atoms, 36 k-points, spin-polarised): 3.3 min on 16 vCPUs (AMD EPYC)."]}}